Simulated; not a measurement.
{"formula": "Ca2TaPt3Ge4", "space_group": "P-4m2", "property": "relaxed structure and formation energy", "method": {"name": "r²SCAN", "program": "our DFT code", "known_error": "On alloys and other crystals with few anions or none in our tests, it missed measured formation enthalpies by 0.05 eV per atom and volumes by 1.5% on average. Its competing phases and elements may have used any of our builds. Put on one zero, their energies agreed within 0.13 meV per atom in nine of ten, but about one magnetic run in fifty ended in another state."}, "notes": ["A learned potential took the relaxation's first steps, and DFT finished it. No distortion of lower symmetry was looked for, except any that an order of spins or orbitals brings, so the crystal may be unstable against one.", "The values with spin–orbit coupling rest on a further run, with no atom moved. All the others leave it out. In our tests on six compounds, our DFT code and VASP differed by 0.01 eV per atom on average in the coupling's effect on the formation energy.", "The hull is built from a list of measured and predicted phases of these elements, in the same method. Most of those were relaxed by a learned potential and then loosely by DFT, which in a few left the potential's cell as it was.", "In our tests the cohesive energies of 22 transition metals missed by 0.4 eV per atom on average, and a compound carries its elements' errors in proportion.", "The states at the Fermi level are averaged over about 0.1 eV.", "A label such as Pt1 counts that element's sites, in the structure's order.", "Our list of phases has no other structure of this formula, so none was compared."], "structure": {"cell": {"a": 4.155, "c": 11.045}, "sites": [["Ca", "2g", 0, 0.5, 0.2552], ["Ta", "1a", 0, 0, 0], ["Pt", "1b", 0.5, 0.5, 0], ["Pt", "2g", 0, 0.5, 0.628], ["Ge", "1c", 0.5, 0.5, 0.5], ["Ge", "1d", 0, 0, 0.5], ["Ge", "2g", 0, 0.5, 0.8557]], "relaxed_in": "r²SCAN", "before_relaxation": {"source": "a calculated one from the Alexandria database", "space_group": "P-4m2", "cell": {"a": 4.19, "c": 11.132}, "sites": [["Ca", "2g", 0, 0.5, 0.2544], ["Ta", "1a", 0, 0, 0], ["Pt", "1b", 0.5, 0.5, 0], ["Pt", "2g", 0, 0.5, 0.6288], ["Ge", "1c", 0.5, 0.5, 0.5], ["Ge", "1d", 0, 0, 0.5], ["Ge", "2g", 0, 0.5, 0.8562]]}}, "values": {"formation_energy_eV_per_atom": -0.734, "energy_above_hull_meV_per_atom": 59, "cohesive_energy_eV_per_atom": 5.2, "band_gap_eV": 0.0, "states_at_fermi_level_per_eV_per_atom": 0.36, "unenhanced_sommerfeld_coefficient_mJ_per_K2_per_mol_of_atoms": 0.86, "density_g_per_cm3": 9.9, "volume_Å3_per_atom": 19.07, "magnetic_order": "none", "formation_energy_with_spin_orbit_eV_per_atom": -0.723, "band_gap_with_spin_orbit_eV": 0.0, "states_at_fermi_level_with_spin_orbit_per_eV_per_atom": 0.37, "dimensions_of_bonding": 3, "is_polar": false, "nearest_neighbours_Å": {"Pt–Ge": 2.51, "Ta–Ge": 2.62, "Ca–Ge": 3.18}, "neighbours": {"Ca": "8 Ge (4 at 3.18 and 4 at 3.41 Å), 6 Pt (4 at 3.21 and 2 at 3.50 Å) and 2 Ta at 3.50 Å", "Ta": "4 Ge at 2.62 Å, 4 Pt at 2.94 Å and 4 Ca at 3.50 Å", "Pt1": "4 Ge at 2.62 Å, 4 Ta at 2.94 Å and 4 Ca at 3.50 Å", "Pt2": "5 Ge (4 at 2.51 and 1 at 2.52 Å) and 4 Ca at 3.21 Å", "Ge1 and Ge2": "4 Pt at 2.51 Å, 4 Ge at 2.94 Å and 4 Ca at 3.41 Å [distorted cuboctahedron]", "Ge3": "3 Pt (1 at 2.52 and 2 at 2.62 Å), 2 Ta at 2.62 Å and 4 Ca at 3.18 Å"}, "lowest_mixture_of_other_formulas": [{"formula": "CaPt2Ge2", "space_group": "P2_1/c", "share_of_atoms": 0.5, "formation_energy_eV_per_atom": -0.848, "structure_is_from": "OQMD"}, {"formula": "CaPtGe", "space_group": "Pnma", "share_of_atoms": 0.18, "formation_energy_eV_per_atom": -0.979, "structure_is_from": "the Materials Project"}, {"formula": "Ta5Ge3", "space_group": "I4/mcm", "share_of_atoms": 0.16, "formation_energy_eV_per_atom": -0.418, "structure_is_from": "our own calculations"}, {"formula": "CaPtGe2", "space_group": "Immm", "share_of_atoms": 0.16, "formation_energy_eV_per_atom": -0.787, "structure_is_from": "the Materials Project"}], "energy_above_that_mixture_meV_per_atom": 59}, "notes_on_the_results": {"notes": ["The formation energy is relative to fcc Ca, bcc Ta, fcc Pt and diamond Ge.", "No lower state came from starting with parallel or opposed spins."]}, "run_times": {"relaxation_and_ground_state": ["The learned potential PET-MAD, first guess at the structure, which DFT may not use (10 atoms): 13 s on 4 vCPUs (AMD EPYC).", "Our DFT code, r²SCAN single point, 8 runs (10 atoms): from 12 s (200 k-points, light settings) to 23 s (432 k-points) on 4 vCPUs (AMD EPYC), summing to 2.3 min.", "Our DFT code, r²SCAN single point, 3 runs (20 atoms, spin-polarised, light settings): from 20 s (100 k-points) to 27 s (128 k-points) on 16 vCPUs (AMD EPYC), summing to 69 s.", "Our DFT code, r²SCAN relaxation (10 atoms, 196 k-points, 5 steps): 21 s on 4 vCPUs (AMD EPYC).", "Our DFT code, r²SCAN single point with band energies (10 atoms, 256 k-points, bands at 115 k-points): 13 s on 16 vCPUs (AMD EPYC).", "Our DFT code, r²SCAN single point with density of states (10 atoms, 147 k-points, 1,176-point k-mesh for the density of states): 32 s on 4 vCPUs (AMD EPYC).", "Our DFT code, r²SCAN+SOC single point with density of states (10 atoms, 147 k-points, 1,176-point k-mesh for the density of states): 46 s on 16 vCPUs (AMD EPYC).", "Together these used 48 vCPU-minutes."]}}